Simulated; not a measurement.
{"formula": "Mg2CdO3", "space_group": "P-3m1", "property": "point defect", "of": {"defect": "Cd vacancy"}, "method": {"name": "r²SCAN supercell at one k-point, searched from several starting structures in PBEsol, corrected for its size, and set against HSE06's band edges", "program": "VASP 6.6.1, with our DFT code for the band edges and the permittivity, and pydefect 0.10.1 for the correction", "known_error": "This sort of defect wasn't checked systematically, but donors' levels deeper than 0.1 eV were 0.4 eV from measured ones on average, and anion vacancies' 0.6 eV, and localised holes were up to 0.8 eV too deep; formation energies were 0.5 eV off for Schottky and Frenkel pairs, nearly all in halides, and a like calculation of neutral oxygen vacancies was 0.8 eV off."}, "notes": ["Charges from +2 to −2 were calculated, in a supercell of 72 atoms whose images lie 9.9 Å apart. There, at one mean-value k-point, away from Γ, VASP relaxed 29 defect structures with PBEsol, and then, with r²SCAN, the best at each charge that the defect held. A relaxation stops, often at its first step in the second functional, once it is predicted to gain under 4 meV more in the first or 8 meV in the second, and that gain is counted. One that runs out of steps may have up to 50 meV left. The size correction (after Kumagai and Oba) uses a static permittivity of 12.3 to 13.3 by axis.", "At a charge of 0 or above, the vacancy's holes can bond the anions around it in many ways. So further starting structures brought those anions together, or moved one towards the empty site. The most promising new structures, if any, were also relaxed in r²SCAN, and count where it finds them clearly lower. A still lower one isn't ruled out.", "The remaining notes are on the crystal's structure and ground state.", "The gap in r²SCAN is typically 20 to 30% too narrow, by our tests."], "caution": "Some of these results are doubtful; see the notes after them.", "values": {"host_band_gap_eV": 3.65, "stable_charges": [2, -1, -2], "transition_levels": [{"charges": "+2/-1", "above_valence_band_eV": null, "below_conduction_band_eV": null}, {"charges": "-1/-2", "above_valence_band_eV": 1.27, "below_conduction_band_eV": 2.37, "kind": "hole localised at the defect"}], "formation_energy_with_fermi_level_at_valence_band_top_eV": {"+2": 2.5, "+1": 3.43, "0": 3.81, "-1": 3.94, "-2": 5.22}, "formation_energy_with_fermi_level_in_mid_gap_eV": 1.57, "growth_for_these_energies": {"favours_the_defect": "most", "chemical_potentials_from_elements_at_0_K_eV": {"Cd": -1.41}, "in_equilibrium_with": ["the phases into which the crystal would decompose, in its place", "O₂ gas at 1000 K and 1 bar", "solid CdO from the Materials Project"]}, "opposite_growth": {"chemical_potentials_from_elements_at_0_K_eV": {"Cd": 0.0}, "in_equilibrium_with": ["the phases into which the crystal would decompose, in its place", "elemental Cd"], "adds_to_formation_energy_eV": 1.41}, "unpaired_electrons": {"+2": 0, "-1": 1, "-2": 0}, "capture_of_a_carrier": {"charge_before": -1, "captures": "electron", "zero_phonon_line_eV": 2.37, "relaxation_energy_eV": 0.96, "mean_phonon_energy_meV": 57, "huang_rhys_factor": 16.8, "classical_barrier_to_nonradiative_capture_eV": 0.51, "emission_peak_if_radiative_eV": 1.41, "emission_width_at_300_K_eV": 0.62}}, "structure": {"cell": {"a": 3.08, "c": 7.702}, "sites": [["Mg", "2d", "1/3", "2/3", 0.344], ["Cd", "1a", 0, 0, 0], ["O", "1b", 0, 0, 0.5], ["O", "2d", "1/3", "2/3", 0.8055]], "relaxed_in": "r²SCAN", "starting_structure": "a calculated one from the Open Quantum Materials Database"}, "ground_state": {"method": "r²SCAN", "program": "our DFT code", "energy_above_hull_meV_per_atom": 53, "magnetic_order": "none"}, "notes_on_the_results": {"notes": ["Aligned by the mean electrostatic potential, HSE06's valence-band top lies 0.80 eV below r²SCAN's, and its conduction-band bottom 0.13 eV above r²SCAN's, whose gap is 2.72 eV with the supercell's settings. Unless it is said below, a deep level stays put while those edges move, so its depth changes by that edge's shift.", "The level (+2/−1) isn't settled, since if the localised hole comes out too deep, it comes out too near the valence band. The crossing (+2/−2) doesn't depend on that, and lies 0.68 eV above the valence-band top. At the level (−1/−2) the hole is localised on a pair of O that were 2.87 Å apart. Its energy is taken from the orbital that it empties, in the distorted cell with that orbital filled, since r²SCAN would spread it out, and moves with the valence-band top from r²SCAN to HSE06.", "At a charge of −2, its 6 nearest O (at first 2.32 Å away) move about 0.1 Å outwards. At a charge of +2, one O atom nearby moves 1.8 Å towards the site, and then has 2 O at 1.48 Å. At a charge of −1 the defect has the localised hole. It is shared by two O, which close from 2.87 to 2.64 Å and hold 42% and 33% of its orbital.", "At a charge of 0 it or the atoms near it can rearrange, but the best such structure that was found misses being stable by 0.35 eV where it comes nearest: its 6 nearest O (at first 2.32 Å away) move by up to 0.2 Å outwards and 0.6 Å inwards, and two O have formed a bond of 1.56 Å.", "These energies put the crystal 53 meV per atom above its competing phases of other formulas, so it is taken as level with them, which narrows the chemical potentials' range or fixes them.", "At a charge of −1 the defect can capture an electron from the conduction-band bottom, which frees 2.37 eV. The atoms then move, by 1.5 amu^½ Å in mass-weighted distance, and give 0.96 eV to phonons, so the emission peaks at 1.41 eV. Of that relaxation, 0.41 eV is the correction for the cell's size, mostly for the ions' polarisation beyond it. The motion and its forces are only those within the cell. By the forces that set off that motion, the phonons' mean energy is 57 meV, and so the Huang–Rhys factor is 17. That makes the band 0.55 eV wide at half its height in the cold, and 0.62 eV at 300 K. The two states' parabolas cross 0.51 eV up, which is the classical barrier to capture without light. Any error in HSE06's gap passes into these energies. Stiff modes rule the phonons' mean energy, so the Huang–Rhys factor is a lower bound. In our tests in GaN, this method's emission peaks were 0.15 to 0.9 eV too low.", "By this method a hole also traps itself in the perfect crystal, by 0.39 eV, so no more than the rest of its depth binds it to the defect.", "These numbers aren't settled, and are only for information. Counted from the valence-band top, the runs put the level (+2/−1) at 0.48 eV.", "O₂ is taken as no richer than at 1000 K and 1 bar, and all else is at 0 K. With the Fermi level less than 1.04 eV below the conduction-band bottom its energy is below zero, so it would form until it had pushed the Fermi level back. No growth is in equilibrium with so unstable a crystal. Its own atoms' chemical potentials are on average 0.05 eV higher than those that are used, and one element's may be many times that, which would shift the formation energies, but not the levels.", "Only the nearest neighbours are listed, so longer bonds may be left out. HSE06 often makes so wide a gap too narrow, by a few tenths of an eV or, in the widest, by over 2 eV, so levels may lie further from one edge or both than is given, and one just inside the true gap may be missed. The edges' error also passes into the formation energies of charged states, and of those with a shallow or localised carrier."]}, "run_times": {"this_property": ["Our DFT code, r²SCAN single point (6 atoms, 144 k-points): 4 s on 4 vCPUs (Intel Xeon 6975P-C).", "Our DFT code, HSE06 single point with band energies (6 atoms, 144 k-points, bands at 3 k-points): 22 s on 16 vCPUs (Intel Xeon).", "Our DFT code, r²SCAN single point with band energies (6 atoms, 400 k-points, bands at 4 k-points): 8 s on 4 vCPUs (Intel Xeon).", "Our DFT code, r²SCAN DFPT Γ-point phonons, permittivity and Born charges with their ground state (6 atoms, 243 k-points, further k-points of its own for the field's response): 14 s on 16 vCPUs (AMD EPYC).", "pydefect, finite-size charge corrections, 32 runs: 2 to 3 s each on 4 vCPUs, summing to 67 s.", "Its runs, timed or not, include those on the perfect crystal, and any on an element, but not those behind its hull of competing phases."]}}